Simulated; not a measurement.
{"formula": "CsRb2CrO4", "space_group": "I-42m", "property": "orbital make-up of the electronic states", "method": {"name": "r²SCAN+U (U = 1 eV on Cr), with Löwdin's projections of the states", "program": "our DFT code", "known_error": "In our tests on eleven compounds of Cr to Ni, VASP's U, which acts on other orbitals than our DFT code's, gave the d states 1 to 9 points more of the valence edge, in one made the lowest empty state another band's, and moved the d states' centre up by up to 0.4 eV and the anion's p down by up to 0.6 in the five where those were compared, while another choice of orbitals often changes a share by 10 to 60% of itself."}, "notes": ["Our DFT code projects the states on free atoms' orbitals, made orthogonal by Löwdin's method, and our own script averages over energy, so counts and shares are approximate.", "A shell's centre is the mean energy of the middle 80% of its filled states, over all its element's atoms, and its marks are the means around their 10% and 90% points. Its count includes its share of the bonds, so a formally empty shell has one too.", "What a shell has below the lowest energy that is counted, as in the 2s bands of N, O and F, is left out, so its count can be short.", "Energies are from the valence-band top, and states are counted down to −12 eV, or −17 for Cs 5p and Rb 4p. A shell may have gaps between its marks, so its centre is a mean and needn't be a level. Weight in a distant band can pull a mark far out, and the centre too.", "The U lowers the filled states of the shell that it acts on and raises the empty ones, so these figures depend on its size.", "The shares of the highest filled and the lowest empty state are means over any states that are degenerate with them. Those within 0.3 eV can differ, since a flatter band nearby can outweigh that state.", "The rest of the states lies in shells that aren't named, such as most elements' outer s, or in no orbital, as between the atoms. Most metals' empty p shells aren't projected on, so their neighbours' counts and shares take in part of that weight.", "The empty d shell of Cs isn't projected on, so the other atoms' shares take in part of that weight.", "These states are calculated without spin–orbit coupling, which would split Cs 5p and Rb 4p.", "The remaining notes are on the crystal's structure and ground state.", "r²SCAN+U can choose the wrong magnetic order, or give one to a crystal that really has none."], "caution": "The crystal's structure or ground state is in some doubt; see the notes after the results.", "structure": {"cell": {"a": 6.694, "c": 7.659}, "sites": [["Cs", "2a", 0, 0, 0], ["Rb", "4d", 0, 0.5, 0.25], ["Cr", "2b", 0, 0, 0.5], ["O", "8i", 0.1515, 0.1515, 0.3792]], "relaxed_in": "r²SCAN+U (U = 1 eV on Cr)", "starting_structure": "a calculated one from the Alexandria database"}, "values": {"filled_shells": {"Cs 5p": {"electrons_per_atom": 5.9, "centre_eV": -9.67, "lower_mark_eV": -9.8, "upper_mark_eV": -9.5}, "Rb 4p": {"electrons_per_atom": 5.9, "centre_eV": -11.67, "lower_mark_eV": -12.0, "upper_mark_eV": -11.4}, "Cr 3d": {"electrons_per_atom": 4.0, "centre_eV": -4.87, "lower_mark_eV": -5.4, "upper_mark_eV": -1.8}, "O 2p": {"electrons_per_atom": 5.0, "centre_eV": -3.76, "lower_mark_eV": -5.1, "upper_mark_eV": -2.5}}, "shares_within_0.3_eV_of_the_valence_band_top_percent": {"O 2p": 47, "Cr 3d": 44, "the rest": 9}, "shares_within_0.3_eV_of_the_conduction_band_bottom_percent": {"Cr 3d": 54, "O 2p": 37, "the rest": 9}, "shares_of_the_highest_filled_state_percent": {"O 2p": 49, "Cr 3d": 44, "the rest": 7}, "shares_of_the_lowest_empty_state_percent": {"Cr 3d": 52, "O 2p": 29, "the rest": 19}, "other_spins_edge_below_the_valence_band_top_eV": 2.36, "other_spins_edge_above_the_conduction_band_bottom_eV": 0.85, "top_and_bottom_have_opposite_spins": false}, "ground_state": {"method": "r²SCAN+U", "program": "our DFT code", "energy_above_hull_meV_per_atom": 46, "magnetic_order": "ferromagnetic", "kind_of_order_is_decided_in_this_method": false}, "notes_on_the_results": {"notes": ["The highest energy at which Cs 5p holds most of the states is −9.53 eV, and the next band begins 3.95 eV above that. The highest energy at which Rb 4p holds most of the states is −11.48 eV, and the next band begins 1.65 eV above that.", "The remaining notes are on the crystal's structure and ground state.", "The magnetic order is undecided, since the lowest states are too close to rank with confidence.", "The gap depends on the order: in r²SCAN+U and on the same k-points, another state, with opposed spins and no net moment, has a gap that is 0.09 eV wider.", "The electrons with a U may settle in several states, and this is the lowest that a search found in this cell.", "In our tests on oxides of tetravalent or pentavalent Cr, so narrow a gap in r²SCAN with a U was typically a quarter of HSE06's. So it may be several times too narrow, though the only one that we could set against measurement was too wide."]}, "run_times": {"this_property": ["Our DFT code, r²SCAN+U single point with density of states (8 atoms, 6×6×6 k-mesh, 12×12×12 k-mesh for the density of states, spin-polarised): 68 s on 16 vCPUs (Intel Xeon)."]}}